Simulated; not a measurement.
{"formula": "RbSbS2", "space_group": "P-1", "property": "Seebeck coefficient against doping and temperature", "of": {"carriers": "holes"}, "method": {"name": "Boltzmann equation at a constant relaxation time, on HSE06's bands with spin–orbit coupling, as our own script fitted them to its levels and r²SCAN's", "program": "The DFT code and BoltzTraP2 26.3.1", "known_error": "In our only tests with gaps over 1 eV in r²SCAN, on three oxides and TiCoSb, whose gaps reach 2.2 eV, it fell short of all 14 measured coefficients, typically by a third. Our checks add no k-points between the lines that a note describes, so a value can occasionally be off by several times what they show, above all where many bands cross near an edge, as in a supercell."}, "notes": ["Each mass is that of one parabolic band with as many holes and the same conductivity or Seebeck coefficient.", "The values without an axis are for grains of all orientations side by side. In so low a symmetry the axes are the conductivity's principal ones, which are found anew at each doping and temperature.", "While one sign of carrier conducts, the coefficient depends on how the relaxation time changes with energy, and not on its length. The second set of values has scattering in proportion to the density of states, which in doped crystals missed measurements by more, nearly always falling short, and sometimes had the wrong sign.", "Doping only moves the Fermi level in the static crystal's bands, which is crude at 10²¹ per cm³. Phonon drag and polarons are left out, and whether the crystal can be so doped or so heated isn't calculated.", "The remaining notes are on the crystal's structure and ground state.", "A measured crystal that otherwise matches it is reported with a distortion to a lower symmetry, which the calculated one lacks.", "The gap in r²SCAN+rVV10 is typically 20 to 30% too narrow, by our tests."], "caution": "Some of these results are doubtful; see the notes after them.", "values": {"net_doping_per_cm3": [1e+18, 1e+19, 1e+20, 1e+21], "seebeck_coefficient_microvolt_per_K": {"300 K": [697, 499, 303, 121], "600 K": [770, 572, 374, 180], "900 K": [812, 614, 416, 221]}, "seebeck_coefficient_with_scattering_by_density_of_states_microvolt_per_K": {"300 K": [635, 437, 242, 75], "600 K": [734, 536, 339, 158], "900 K": [803, 605, 408, 222]}, "seebeck_coefficient_by_axis_microvolt_per_K": {"best conducting": {"300 K": [704, 506, 309, 119], "600 K": [768, 569, 371, 175], "900 K": [813, 615, 417, 223]}, "second": {"300 K": [671, 473, 279, 149], "600 K": [797, 599, 401, 209], "900 K": [828, 630, 431, 233]}, "third": {"300 K": [703, 504, 308, 91], "600 K": [738, 540, 342, 148], "900 K": [778, 579, 381, 185]}}, "conductivity_over_relaxation_time_1e18_per_ohm_m_s": {"300 K": [0.0058, 0.058, 0.57, 4.9], "600 K": [0.0041, 0.041, 0.41, 3.6], "900 K": [0.0033, 0.033, 0.33, 3.1]}, "conductivity_over_relaxation_time_by_axis_1e18_per_ohm_m_s": {"best conducting": {"300 K": [0.011, 0.11, 1.1, 9.5], "600 K": [0.0076, 0.076, 0.75, 6.7], "900 K": [0.0061, 0.061, 0.6, 5.6]}, "second": {"300 K": [0.0037, 0.037, 0.36, 3.0], "600 K": [0.0028, 0.028, 0.28, 2.7], "900 K": [0.0025, 0.025, 0.25, 2.4]}, "third": {"300 K": [0.0031, 0.031, 0.3, 2.3], "600 K": [0.0019, 0.019, 0.19, 1.5], "900 K": [0.0013, 0.013, 0.13, 1.1]}}, "fermi_level_below_the_valence_band_top_eV": {"300 K": [-0.15, -0.09, -0.02, 0.05], "600 K": [-0.35, -0.24, -0.12, 0.02], "900 K": [-0.58, -0.4, -0.22, -0.03]}, "conductivity_mass_in_electron_masses": {"300 K": [4.8, 4.8, 4.9, 5.7], "600 K": [6.8, 6.8, 6.9, 7.7], "900 K": [8.5, 8.5, 8.6, 9.2]}, "seebeck_mass_in_electron_masses": {"300 K": [4.8, 4.8, 4.8, 4.6], "600 K": [4.3, 4.2, 4.2, 4.0], "900 K": [3.9, 3.9, 3.9, 3.8]}, "highest_power_factor_over_relaxation_time_1e10_W_per_m_K2_s": {"300 K": 8.0, "600 K": 12, "900 K": 15}, "doping_at_that_power_factor_per_cm3": {"300 K": 5e+20, "600 K": 9e+20, "900 K": 1e+21}, "seebeck_coefficient_at_that_power_factor_microvolt_per_K": {"300 K": 167, "600 K": 186, "900 K": 221}, "gap_of_these_bands_eV": 2.66}, "structure": {"cell": {"a": 6.449, "b": 6.466, "c": 12.098, "alpha": 101.12, "beta": 99.45, "gamma": 103.98}, "sites": [["Rb", "2i", 0.1703, 0.436, 0.3467], ["Rb", "2i", 0.2116, 0.8905, 0.078], ["Sb", "2i", 0.2848, 0.9875, 0.5871], ["Sb", "2i", 0.3054, 0.4164, 0.8462], ["S", "2i", 0.2614, 0.0236, 0.8179], ["S", "2i", 0.2918, 0.3752, 0.6239], ["S", "2i", 0.3053, 0.4224, 0.0921], ["S", "2i", 0.328, 0.983, 0.3666]], "relaxed_in": "r²SCAN+rVV10", "starting_structure": "a measured one from the Crystallography Open Database"}, "ground_state": {"method": "r²SCAN+rVV10", "program": "dft", "energy_above_hull_meV_per_atom": 0, "magnetic_order": "none"}, "notes_on_the_results": {"notes": ["The bands are r²SCAN's, corrected by a fit to HSE06's own levels at 37 k-points. Near the edges the fit misses a point that is left out of it by about 4 meV, on average.", "The bands have a gap of 2.66 eV, against a gap of 2.16 eV in r²SCAN with spin–orbit coupling.", "Within 0.3 eV of their top, the valence bands have maxima at the zone-boundary point k = (0.5, 0, 0) (one valley), at a point near k = (0.52, −0.33, 0.11) (2 valleys, 0.11 eV lower), at a point near k = (0.52, −0.47, 0.08) (one valley, 0.19 eV lower) and at a point near k = (−0.18, 0.37, 0.14) (2 valleys, 0.24 eV lower). Here k is in the reciprocal axes of the conventional cell. Valleys with a barrier of under 15 meV between them count as one. Where two bands cross, the interpolation can make the crossing look like a valley.", "The sums count the calculated bands' states within 1.2 eV of the band edges, with BoltzTraP2's limit on the Fermi function's argument (fd._FD_XMAX) set to 60. For the second set, our script finds the mean squared velocity at each energy in bins of 0.005 meV, on up to eight randomly shifted k-meshes.", "BoltzTraP2 interpolated the bands from 2,356 k-points that symmetry leaves distinct, and misses further points near the edges by about 1 meV. The crystal's lattice planes lie up to 11.6 Å apart, so each k-point near a band edge was put on a line of 16 across the zone, at right angles to those planes. As a check, the sums were repeated with lines of half as many, and with a Fourier series that is smoother from one line to the next, each time with other random shifts. That changes the given tables of Seebeck coefficients and conductivities by 3% or less, with a coefficient's size taken as at least 86 μV/K and at most 500.", "The highest power factor is sought among the dopings of 10¹⁷ to 10²¹ per cm³ that give the coefficient the carriers' own sign, and leave the Fermi level within 0.5 eV of the gap. At 900 K it is still rising at one of those limits.", "The remaining notes are on the crystal's structure and ground state.", "The crystal's relaxation began in space group P1 with 16 atoms in the primitive cell, and ended within 0.03 Å of the higher symmetry of space group P-1.", "Only estimates put some other structures of this formula higher, so one may still be lower. They rest partly on a stored DFT result in the DFT code's r²SCAN, shifted by a fit to the scale of the DFT code's r²SCAN+rVV10, and partly on a structure that a learned potential relaxed, and DFT didn't."]}, "run_times": {"this_property": ["r²SCAN single point (16 atoms, 24 k-points): 19 s on 4 vCPUs (AMD EPYC).", "r²SCAN single point (16 atoms, 100 k-points): 20 s on 16 vCPUs (AMD EPYC).", "r²SCAN single point with band energies, 3 runs (16 atoms, 24 k-points): from 9 s (bands at 15 k-points) to 21 s (bands at 109 k-points) on 16 vCPUs (AMD EPYC), summing to 49 s.", "r²SCAN+SOC single point with band energies, 10 runs (16 atoms, 24 k-points): from 44 s (bands at 51 k-points) to 3.1 min (bands at 87 k-points) on 16 vCPUs, summing to 20 min.", "Gaussian-process model of a hybrid's correction to the bands, 3 runs: 5 s each on 4 vCPUs, summing to 15 s.", "HSE06+SOC single point with band energies, 3 runs (16 atoms, 12 k-points, light settings): from 3.1 min (bands at 9 k-points) to 3.9 min (bands at 12 k-points) on 32 vCPUs (Intel Xeon), summing to 10 min.", "r²SCAN+SOC single point with band energies, 18 runs (16 atoms, 24 k-points): from 2.0 min (bands at 100 k-points) to 6.7 min (bands at 99 k-points) on 16 vCPUs (Intel Xeon), summing to 57 min.", "BoltzTraP2, band interpolation and Boltzmann transport, 3 runs (16 atoms, 15 bands): from 31 s (1,180 irreducible k-points) to 69 s (2,356 irreducible k-points) on 4 vCPUs (Intel Xeon), summing to 2.8 min.", "BoltzTraP2, band interpolation and search for valleys (16 atoms, 15 bands, 572 irreducible k-points): 5 s on 4 vCPUs (Intel Xeon).", "Together these used 27 vCPU-hours."]}}